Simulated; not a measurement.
{"formula": "TmAgSn", "space_group": "P6_3mc", "property": "electric field gradients and quadrupole couplings", "method": {"name": "r²SCAN", "program": "our DFT code", "known_error": "In our tests on 74 crystals, 83 quadrupole couplings of various elements lay typically 10% from the measured ones, and within 25% four times in five, though small ones can be far off."}, "notes": ["The gradients are for atoms at rest. Vzz is the tensor's principal value of largest size.", "Spin–orbit coupling is left out, which can move the gradients at and beside Sn. In our tests it moved some heavy elements' by next to nothing, and Bi's in Bi₂Se₃ by over half.", "In our tests on five metals of lanthanides with 4f in the core, each relaxed in both codes, our DFT code's and VASP's gradients at atoms other than the lanthanide and Pt differed by up to a quarter, and small ones and their asymmetries by more.", "The remaining notes are on the crystal's structure and ground state.", "Tm is calculated as trivalent, with its 4f electrons held in the core, so their moment and levels are left out. Its PAW file is pslibrary's, regenerated with an added f projector that was set by agreement with VASP.", "The ground state's values with spin–orbit coupling are our DFT code's without it, plus the changes that VASP finds in r²SCAN, since our DFT code can't add it with our PAW files that hold 4f electrons in the core."], "caution": "Some of these results are doubtful; see the notes after them.", "values": {"sites": {"Tm": {"Vzz_1e21_V_per_m2": null}, "Ag": {"Vzz_1e21_V_per_m2": 0.76, "asymmetry": 0.0, "Vzz_axis": "along c (towards a neighbouring Sn)"}, "Sn": {"Vzz_1e21_V_per_m2": 5.56, "asymmetry": 0.0}}}, "structure": {"cell": {"a": 4.663, "c": 7.334}, "sites": [["Tm", "2a", 0, 0, 0], ["Ag", "2b", "1/3", "2/3", 0.1782], ["Sn", "2b", "1/3", "2/3", 0.7788]], "relaxed_in": "r²SCAN", "starting_structure": "a calculated one from the Materials Project"}, "ground_state": {"method": "r²SCAN", "program": "our DFT code", "energy_above_hull_meV_per_atom": 0, "magnetic_order_without_4f_moments": "none"}, "notes_on_the_results": {"notes": ["In 10²¹ V/m², Vzz comes out as −3.52 (asymmetry 0.00) at Tm. That isn't given as a value, since the 4f electrons are frozen as a round shell, which leaves out their own gradient.", "By Löwdin's projections, Ag's d orbitals hold 9.73 electrons, and dxy + dx²−y² − (dxz + dyz)/2 − dz² is −0.04, with z along the axis of Vzz. These counts move charge from anions to cations, so they compare only between sites with like neighbours, and to about 0.03 electron. A positive imbalance makes Vzz more positive, but uneven p orbitals, which aren't counted, often outweigh it.", "At Sn, a coarser mesh of k-points may change the gradient by up to a quarter, or by 0.04 × 10²¹ V/m² where it is small.", "The remaining notes are on the crystal's structure and ground state.", "Only estimates put some other structures of this formula higher, so one may still be lower. They rest partly on a stored DFT result in VASP's r²SCAN, shifted by a fit to the scale of our DFT code's r²SCAN, and partly on structures that a learned potential relaxed, and DFT didn't."]}, "run_times": {"this_property": ["Our DFT code, r²SCAN single point with electric field gradients, 2 runs (6 atoms): 25 s (1,764 k-points) and 40 s (3,300 k-points) on 4 vCPUs (AMD EPYC).", "Our DFT code, r²SCAN single point (6 atoms, 847 k-points): 29 s on 4 vCPUs (AMD EPYC).", "Together these used 6.3 vCPU-minutes."]}}